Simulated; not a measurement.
{"formula": "Ca2Os2Ge2C", "space_group": "C2/m", "property": "relaxed structure and formation energy", "method": {"name": "r²SCAN", "program": "dft", "known_error": "On alloys and other crystals with few anions or none in our tests, it missed measured formation enthalpies by 0.05 eV per atom and volumes by 1.5% on average. Its competing phases and elements may have used any of our builds. Put on one zero, their energies agreed within 0.13 meV per atom in nine of ten, but about one magnetic run in fifty ended in another state."}, "notes": ["A learned potential took the relaxation's first steps, and DFT finished it. No distortion of lower symmetry was looked for, except any that an order of spins or orbitals brings, so the crystal may be unstable against one.", "The values with spin–orbit coupling rest on a further run, with no atom moved. All the others leave it out.", "The hull is built from a list of measured and predicted phases of these elements, in the same method. Most of those were relaxed by a learned potential and then loosely by DFT, which in a few left the potential's cell as it was.", "In our tests the cohesive energies of 22 transition metals missed by 0.4 eV per atom on average, and a compound carries its elements' errors in proportion.", "The states at the Fermi level are averaged over about 0.1 eV.", "Our list of phases has no other structure of this formula, so none was compared."], "values": {"formation_energy_eV_per_atom": -0.479, "energy_above_hull_meV_per_atom": 0, "cohesive_energy_eV_per_atom": 5.59, "band_gap_eV": 0.0, "states_at_fermi_level_per_eV_per_atom": 0.33, "unenhanced_sommerfeld_coefficient_mJ_per_K2_per_mol_of_atoms": 0.78, "density_g_per_cm3": 8.07, "volume_Å3_per_atom": 18.17, "magnetic_order": "none", "formation_energy_with_spin_orbit_eV_per_atom": -0.469, "band_gap_with_spin_orbit_eV": 0.0, "states_at_fermi_level_with_spin_orbit_per_eV_per_atom": 0.34, "dimensions_of_bonding": 3, "is_polar": false, "nearest_neighbours_Å": {"Os–C": 1.87, "Os–Ge": 2.46, "Ca–C": 2.7}, "neighbours": {"Ca": "2 C at 2.70 Å (100° apart), 5 Ge (1 at 3.06, 2 at 3.19 and 2 at 3.23 Å) and 6 Os at 3.21 to 3.43 Å [1 more Ge at 3.78 Å]", "Os": "1 C at 1.87 Å, 3 Ge (2 at 2.46 and 1 at 2.48 Å), 2 Os at 3.00 Å and 6 Ca at 3.21 to 3.43 Å", "Ge": "3 Os (2 at 2.46 and 1 at 2.48 Å), 1 Ge at 2.79 Å and 5 Ca (1 at 3.06, 2 at 3.19 and 2 at 3.23 Å) [1 more Ca at 3.78 Å]", "C": "2 Os at 1.87 Å (180° apart) and 4 Ca at 2.70 Å [COs₂Ca₄ octahedron, uneven bonds, angles 80 to 100°]"}, "shortest_distances_of_other_pairs_Å": {"Ca–Ca": 3.48}, "lowest_mixture_of_other_formulas": [{"formula": "CaGe", "space_group": "Cmcm", "share_of_atoms": 0.571, "formation_energy_eV_per_atom": -0.757, "structure_is_from": "the Materials Project"}, {"formula": "Os", "share_of_atoms": 0.286}, {"formula": "C", "share_of_atoms": 0.143}], "energy_above_that_mixture_meV_per_atom": -46}, "structure": {"cell": {"a": 11.068, "b": 4.141, "c": 7.143, "beta": 129.03}, "sites": [["Ca", "4i", 0.4334, 0, 0.7051], ["Os", "4i", 0.1988, 0, 0.0886], ["Ge", "4i", 0.1566, 0, 0.7045], ["C", "2a", 0, 0, 0]], "relaxed_in": "r²SCAN", "before_relaxation": {"source": "a calculated one, made by putting other elements into a structure from the Materials Project or the Crystallography Open Database and relaxing it with the learned potential PET-OMat", "space_group": "C2/m", "cell": {"a": 11.083, "b": 4.194, "c": 7.113, "beta": 128.55}, "sites": [["Ca", "4i", 0.4338, 0, 0.7046], ["Os", "4i", 0.1994, 0, 0.0887], ["Ge", "4i", 0.1564, 0, 0.7006], ["C", "2a", 0, 0, 0]]}}, "notes_on_the_results": {"notes": ["The formation energy is relative to fcc Ca, hcp Os, diamond Ge and graphite.", "The relaxed crystal is itself among the listed phases, one from Alexandria.", "No moments survive from a start with parallel spins."]}, "run_times": {"relaxation_and_ground_state": ["The learned potential PET-MAD, first guess at the structure, which DFT may not use (7 atoms): 14 s on 4 vCPUs (Intel Xeon).", "r²SCAN single point, 3 runs (7 atoms): from 10 s (288 k-points, light settings) to 21 s (72 k-points, spin-polarised) on 4 vCPUs (Intel Xeon), summing to 48 s.", "r²SCAN single point (7 atoms, 720 k-points): 9 s on 16 vCPUs (Intel Xeon).", "r²SCAN relaxation (7 atoms, 360 k-points, 6 steps): 10 s on 16 vCPUs (Intel Xeon).", "r²SCAN single point with band energies (7 atoms, 360 k-points, bands at 477 k-points): 13 s on 16 vCPUs (Intel Xeon).", "r²SCAN single point with density of states (7 atoms, 144 k-points, 1,152-point k-mesh for the density of states): 13 s on 16 vCPUs (Intel Xeon).", "r²SCAN+SOC single point with density of states (7 atoms, 144 k-points, 1,152-point k-mesh for the density of states): 25 s on 16 vCPUs (Intel Xeon).", "Together these used 23 vCPU-minutes."]}}